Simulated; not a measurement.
{"formula": "Pu4Cl5F4", "space_group": "I4/m", "property": "electric field gradients and quadrupole couplings", "method": {"name": "r²SCAN+U (U = 1 eV on Pu)", "program": "dft", "known_error": "In our tests on 74 crystals, none a known magnet or with a U, 83 quadrupole couplings lay typically 10% from the measured ones, but small ones can be far off, and in four salts with nearly degenerate d orbitals Fe's Mössbauer splittings were mostly 1.6 to 3 times too large."}, "notes": ["The gradients are for atoms at rest. Vzz is the tensor's principal value of largest size. A coupling is the size of eQVzz/h, for the isotope's tabulated quadrupole moment Q (Stone, IAEA, INDC(NDS)-0833, 2021). A site's number counts its element's sites in the structure's order.", "Spin–orbit coupling is left out, which can move the gradients at and beside Pu. In our tests it moved some heavy elements' by next to nothing, and Bi's in Bi₂Se₃ by over half.", "The gradients are those of the magnetic state, whose order, uneven filling of the orbitals or slight distortion can give a site a gradient or an asymmetry that the structure's symmetry forbids. Where it makes a site's atoms differ, the largest is given. An NQR line leaves out the hyperfine field of that order, which would split it.", "The remaining notes are on the crystal's structure and ground state.", "The ground state's moments on plutonium are the spins alone, without the orbital moments that spin–orbit coupling brings. The real moments on plutonium, and their order, may be quite different, and in many such metals they vanish.", "r²SCAN+U can choose the wrong magnetic order, or give one to a crystal that really has none."], "caution": "Some of these results are doubtful; see the notes after them.", "values": {"sites": {"Pu": {"Vzz_1e21_V_per_m2": null}, "Cl1": {"Vzz_1e21_V_per_m2": -8.89, "asymmetry": 0.0, "Vzz_axis": "along c", "isotope": "35Cl", "quadrupole_coupling_size_MHz": 17.6, "highest_NQR_line_MHz": 8.78}, "Cl2": {"Vzz_1e21_V_per_m2": -3.18, "asymmetry": 0.05, "Vzz_axis": "at right angles to c", "isotope": "35Cl", "quadrupole_coupling_size_MHz": 6.28, "highest_NQR_line_MHz": 3.14}, "F": {"Vzz_1e21_V_per_m2": -3.35, "asymmetry": 0.2}}}, "structure": {"cell": {"a": 11.175, "c": 4.141}, "sites": [["Pu", "8h", 0.0483, 0.2706, 0], ["Cl", "2a", 0, 0, 0], ["Cl", "8h", 0.2948, 0.366, 0], ["F", "8h", 0.1123, 0.5806, 0]], "relaxed_in": "r²SCAN+U (U = 1 eV on Pu)", "starting_structure": "a calculated one from the Alexandria database"}, "ground_state": {"method": "r²SCAN+U", "program": "dft", "energy_above_hull_meV_per_atom": 0, "magnetic_order": "ferromagnetic", "kind_of_order_is_decided_in_this_method": false}, "notes_on_the_results": {"notes": ["In 10²¹ V/m², Vzz comes out as +16.2 (asymmetry 0.59) at Pu. That isn't given as a value, since the f shell may be partly filled, and this calculation can't be relied on for which of its orbitals are filled.", "By Löwdin's projections, Cl1's p orbital along the axis of Vzz holds 1.90 electrons, and the two across it 1.76 each on average; Cl2's p orbital along the axis of Vzz holds 1.81 electrons, and the two across it 1.77 each on average. These counts move charge from anions to cations, so they compare only between sites with like neighbours, and to about 0.03 electron. In our tests an imbalance of under 0.2 electron followed the gradient poorly.", "At F, a coarser mesh of k-points may change the gradient by up to a quarter, or by 0.04 × 10²¹ V/m² where it is small.", "The remaining notes are on the crystal's structure and ground state.", "The lowest calculated mixture of competing phases rests on the fitted energy of Pu, with which that metal's compounds can be off by 1 eV for each of its atoms. Alloys and other metal-rich compounds of Pu are left out in r²SCAN+U, and one of them might lower the mixture.", "The magnetic order is undecided, since the lowest states are too close to rank with confidence.", "The electrons with a U may settle in several states, and this is the lowest that a search found in this cell.", "The crystal comes out as a metal with its U, which suits insulators: a U favours moments, and an order of charges or orbitals that would open a gap can be missed."]}, "run_times": {"this_property": ["r²SCAN+U single point with electric field gradients, 2 runs (13 atoms, spin-polarised): 1.9 min (375 k-points) and 2.3 min (768 k-points) on 16 vCPUs (Intel Xeon).", "r²SCAN+U single point (13 atoms, 384 k-points, spin-polarised): 38 s on 16 vCPUs (AMD EPYC).", "Together these used 77 vCPU-minutes."]}}